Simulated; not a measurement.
{"formula": "Ca8Cu3In4N5", "space_group": "Immm", "property": "orbital make-up of the electronic states", "method": {"name": "r²SCAN, with Löwdin's projections of the states", "program": "our DFT code", "known_error": "In our tests on 61 crystals, our DFT code and VASP agreed within 0.05 eV on a centre and 1 point on a share nine times in ten, but another choice of orbitals often changes a share by 10 to 60% of itself, and typically moves a centre by 0.1 eV, or by 0.3 for an early metal's d and 0.7 for a metal's p."}, "notes": ["Our DFT code projects the states on free atoms' orbitals, made orthogonal by Löwdin's method, and our own script averages over energy, so counts and shares are approximate.", "A shell's centre is the mean energy of the middle 80% of its filled states, over all its element's atoms, and its marks are the means around their 10% and 90% points. Its count includes its share of the bonds, so a formally empty shell has one too.", "What a shell has below the lowest energy that is counted, as in the 2s bands of N, O and F, is left out, so its count can be short.", "Energies are from the Fermi level, and states are counted down to −12 eV, or −17 for In 5s. A shell may have gaps between its marks, so its centre is a mean and needn't be a level. Weight in a distant band can pull a mark far out, and the centre too.", "Densities of states are of both spins, and are converged to about 5%, except beside narrow peaks and in dips. Those at the Fermi level are averaged over about 0.1 eV, so beside a steep edge they take in its tail.", "The rest of the states lies in shells that aren't named, such as most elements' outer s, or in no orbital, as between the atoms. Most metals' empty p shells aren't projected on, so their neighbours' counts and shares take in part of that weight.", "The empty d shell of Ca is projected on for the shares, and not for the counts.", "The d shell of Ca is wide enough to take in part of the neighbours' states, so its weight at the Fermi level can be too high.", "These states are calculated without spin–orbit coupling, which would split In 5p."], "structure": {"cell": {"a": 3.618, "b": 12.151, "c": 17.74}, "sites": [["Ca", "8l", 0, 0.3467, 0.2126], ["Ca", "8l", 0, 0.3527, 0.4003], ["Cu", "2a", 0, 0, 0], ["Cu", "4i", 0, 0, 0.194], ["In", "4g", 0, 0.3378, 0], ["In", "4i", 0, 0, 0.4113], ["N", "2b", 0, 0.5, 0.5], ["N", "8l", 0, 0.154, 0.1941]], "relaxed_in": "r²SCAN", "starting_structure": "a calculated one from the Open Quantum Materials Database"}, "values": {"filled_shells": {"Cu 3d": {"electrons_per_atom": 9.5, "centre_eV": -3.41, "lower_mark_eV": -4.6, "upper_mark_eV": -1.8}, "In 5s": {"electrons_per_atom": 1.4, "centre_eV": -5.0, "lower_mark_eV": -8.3, "upper_mark_eV": -1.8}, "In 5p": {"electrons_per_atom": 2.3, "centre_eV": -2.45, "lower_mark_eV": -6.4, "upper_mark_eV": -0.5}, "N 2p": {"electrons_per_atom": 4.8, "centre_eV": -2.94, "lower_mark_eV": -4.9, "upper_mark_eV": -1.2}}, "states_at_the_fermi_level_per_eV_per_atom": 0.12, "mean_states_per_eV_per_atom_in_ranges_from_the_fermi_level": {"−1.5 to 0 eV": 0.39, "−0.3 to 0 eV": 0.1, "0 to 0.3 eV": 0.17, "0 to 1.5 eV": 0.25}, "shares_at_the_fermi_level_percent": {"In 5p": 54, "Ca 3d": 26, "N 2p": 6, "In 5s": 3, "Cu 3d": 3, "the rest": 8}, "states_at_the_fermi_level_per_eV_per_atom_of_its_element": {"Ca 3d": 0.077, "Cu 3d": 0.022, "In 5s": 0.02, "In 5p": 0.32, "N 2p": 0.031}}, "ground_state": {"method": "r²SCAN", "program": "our DFT code", "energy_above_hull_meV_per_atom": 0, "magnetic_order": "none"}, "notes_on_the_results": {"notes": ["Within 1.5 eV of the Fermi level the density of states, per eV and atom and averaged over about 0.1 eV, is highest (0.82) at −1.20 eV. It stays above half of that from −1.78 to −1.02 eV, which reaches beyond those 1.5 eV. Within 1.5 eV of the Fermi level it is lowest (0.090) at −0.15 eV."]}, "run_times": {"this_property": ["Our DFT code, r²SCAN single point with density of states, 2 runs (20 atoms, 10×10×10 k-mesh, 19×19×19 k-mesh for the density of states): 6.8 to 7.0 min each on 16 vCPUs (AMD EPYC).", "Of these, the runs added for the analysis of the shells (methods run: r²SCAN) used 1.8 vCPU-hours.", "Of these, the runs added for the analysis of the Fermi level (methods run: r²SCAN) used 1.9 vCPU-hours.", "A calculation may also rest on runs that weren't added for it."]}}